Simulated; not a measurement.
{"formula": "Ba3ZnTe2O9", "space_group": "P-3m1", "property": "electric field gradients and quadrupole couplings", "method": {"name": "r²SCAN", "program": "dft", "known_error": "In our tests on 74 crystals, 83 quadrupole couplings of various elements lay typically 10% from the measured ones, and within 25% four times in five, though small ones can be far off."}, "notes": ["The gradients are for atoms at rest. Vzz is the tensor's principal value of largest size. A coupling is the size of eQVzz/h, for the isotope's tabulated quadrupole moment Q (Stone, IAEA, INDC(NDS)-0833, 2021). A site's number counts its element's sites in the structure's order.", "Spin–orbit coupling is left out, which can move the gradients at and beside Te. In our tests it moved some heavy elements' by next to nothing, and Bi's in Bi₂Se₃ by over half."], "caution": "Some of these results are doubtful; see the notes after them.", "values": {"sites": {"Ba1": {"Vzz_1e21_V_per_m2": -0.11, "asymmetry": 0.0, "isotope": "137Ba", "quadrupole_coupling_size_MHz": 0.644, "highest_NQR_line_MHz": 0.322}, "Ba2": {"Vzz_1e21_V_per_m2": 0.07, "asymmetry": 0.0, "isotope": "137Ba", "quadrupole_coupling_size_MHz": 0.387, "highest_NQR_line_MHz": 0.193}, "Zn": {"Vzz_1e21_V_per_m2": 0.49, "asymmetry": 0.0, "Vzz_axis": "along c", "isotope": "67Zn", "quadrupole_coupling_size_MHz": 1.45, "highest_NQR_line_MHz": 0.435}, "Te": {"Vzz_1e21_V_per_m2": -8.1, "asymmetry": 0.0}, "O1": {"Vzz_1e21_V_per_m2": 14.1, "asymmetry": 0.02, "isotope": "17O", "quadrupole_coupling_size_MHz": 8.71, "highest_NQR_line_MHz": 2.61}, "O2": {"Vzz_1e21_V_per_m2": 11.6, "asymmetry": 0.0, "isotope": "17O", "quadrupole_coupling_size_MHz": 7.21, "highest_NQR_line_MHz": 2.16}}}, "structure": {"cell": {"a": 5.879, "c": 7.202}, "sites": [["Ba", "1a", 0, 0, 0], ["Ba", "2d", "1/3", "2/3", 0.3355], ["Zn", "1b", 0, 0, 0.5], ["Te", "2d", "1/3", "2/3", 0.8209], ["O", "3e", 0.5, 0, 0], ["O", "6i", 0.1727, 0.8273, 0.6693]], "relaxed_in": "r²SCAN", "starting_structure": "a calculated one from the Alexandria database"}, "ground_state": {"method": "r²SCAN", "program": "dft", "energy_above_hull_meV_per_atom": 88, "magnetic_order": "none"}, "notes_on_the_results": {"notes": ["At Ba1, Ba2, Te, O1 and O2, a coarser mesh of k-points may change the gradient by up to a quarter, or by 0.04 × 10²¹ V/m² where it is small.", "The remaining notes are on the crystal's structure and ground state.", "The ground state's bands, in r²SCAN, touch or overlap only slightly, and that functional can close a real gap."]}, "run_times": {"this_property": ["r²SCAN single point with electric field gradients, 2 runs (15 atoms): 7 s (525 k-points) and 12 s (972 k-points) on 16 vCPUs (AMD EPYC)."]}}